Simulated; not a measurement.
{"film": "amorphous InGaZnO₄ of low density (5.53 g/cm³)", "defect": "an oxygen vacancy", "method": "Plane-wave PAW DFT in VASP 6.6.1, with the potentials In_d, Ga_d_GW, Zn, O and H, at 450 eV, in a periodic amorphous cell of about 72 metal atoms, made self-consistent at the one k-point (¼, ¼, ¼). Each run begins with a rough one in PBEsol, which in a charged cell gives a BRMIX warning, as it starts from neutral atoms. Every run is a single point at a structure that r²SCAN relaxed in our DFT code, in a cell that a learned potential had quenched. A defect's structure is a minimum from a search about one site. It needn't be the lowest there, nor its charge the stable one. The cell has one defect for about 100 O, and a uniform background cancels any charge. Its O are matched to the perfect film's by the least movement, which also names any vacant site, and a distance from the defect is from the nearest of that site and its H. r²SCAN and LAK are meta-GGAs, and HSE06 is a screened hybrid. A hyperfine coupling, as ESR or ENDOR sees it, is between the cell's one unpaired electron and a nucleus, with the atoms at rest, scalar relativity and no spin–orbit coupling. It has an isotropic (Fermi contact) part and a dipolar one, and its principal values include both. The core's polarisation is included for O, and left out for the metals. The nuclear g-factors are 5.586 for ¹H, −0.758 for ¹⁷O, 1.231 for ¹¹⁵In, 1.344 for ⁶⁹Ga and 0.350 for ⁶⁷Zn, from PySCF's table. An atom's spin is that within its own sphere, so the atoms' spins add up to less than one, and H's small sphere holds only about 37% of a neutral H atom's. The spread is the share of the atoms over which the spin lies, by the participation ratio of their spins' sizes. The pattern's standard deviation is that in field of all the ESR lines together, resolved splittings included, from the couplings of all the cell's In, Ga and H, taken as those isotopes, over all directions, at a g of 2 and in a much greater field. It isn't one line's width, and where one nucleus gives most of it, ESR may see separate lines. In, Ga and Zn count as bonded to O within 2.65, 2.35 and 2.5 Å, and to H within 2.45, 2.2 and 2.25, and H to O within 1.3.", "film's_making": "The film is modelled by 8 cubic, periodic and stoichiometric cells of 168 atoms, with no surface and no hydrogen of their own. A learned potential cooled each from a melt, at 10 K/ps from 1,900 to 700 K, in a swollen box that it then released, which left it less dense, with wider voids. r²SCAN relaxed the cells to zero pressure, though a cube keeps a shear stress of about 1 GPa, and aged them: it put a vacancy (neutral, and +2) or a proton at each O, or a hydride beside each metal atom, relaxed, undid that and relaxed again, and kept any form that was over 0.04 eV lower with no O–O or metal–metal bond. A wider search can still find lower ones. A sputtered or ALD film isn't made so, and its structure may differ.", "known_errors": "Such a form is almost never the stable one, and many sites have none. Of about 2,100, 99% lay over the mean of the two neighbouring charges in HSE06, and a neutral H atom by 1.7 to 3.2 eV. In eight small radicals in r²SCAN, each element's largest principal values were on average within 3% of those of PySCF with all electrons. In another, whose spin lies in a p orbital of O, r²SCAN's isotropic part there was 50% too large, and HSE06's 4%. At a Zn with spin in its d shell, the core's term that is left out can exceed the isotropic coupling. In six defects' cells in r²SCAN, four k-points moved the largest isotropic coupling by at most 3%, though in three the gap closed, so a larger cell, which wasn't tried, might not hold the electron so. LAK's and HSE06's values are at r²SCAN's structure, and would differ at their own. No second code has repeated a film.", "lab_check": "Against the largest principal values at ten nuclei, of interstitial Zn in ZnSe, H in CaF₂, muonium in MgO and the radicals ZnH, GaO and InO, HSE06's median miss was 5%, with eight within 30%, which passes our bars of 15% and three quarters. r²SCAN's was 5%, and LAK's 6%. But the only Ga and In among them, in GaO and InO, were 46 and 68% too small in HSE06, 30 and 44% in r²SCAN, and 10 and 12% in LAK. We found no measured coupling of a vacancy, or in a film.", "series": "Hyperfine couplings: oxygen vacancies in amorphous InGaZnO₄ of low density (5.53 g/cm³)", "cell": {"name": "cell 5, site 152", "atoms_with_no_defect": "In24 Ga24 Zn24 O96", "side_Å": 13.09, "film's_density_g/cm³": 5.53}, "charge": "+1", "metals_about_the_vacant_site_in_the_perfect_film": "In2Zn2", "electrons": "one more than O²⁻, OH⁻, H⁻ and H₂ need", "energy_over_the_mean_of_the_two_neighbouring_charges'_forms_in_HSE06_in_dft,_which_is_positive_if_this_form_is_never_the_stable_one_eV": 0.5, "spin's_spread": {"r²SCAN": 0.065, "LAK": 0.059, "HSE06": 0.051}, "atom_with_the_most_spin_in_its_sphere": {"r²SCAN": "In 7", "LAK": "In 7", "HSE06": "In 7"}, "nuclei,_which_are_any_H_and_the_atoms_with_the_most_spin_or_contact_density": [{"nucleus": "¹¹⁵In of atom 7", "neighbours": "O at 2.03, 2.14, 2.18 and 2.25 Å; nearest metal Zn at 2.96 Å", "from_the_defect_Å": 1.88, "in_the_perfect_film": "O at 2.03, 2.09, 2.15, 2.15 and 2.27 Å; nearest metal Zn at 2.99 Å", "moved_from_there_Å": 0.2, "spin_in_s,_p_and_d": {"r²SCAN": "0.084 0.066 0.007", "LAK": "0.090 0.076 0.005", "HSE06": "0.099 0.069 0.009"}, "isotropic_coupling_MHz": {"r²SCAN": 2601, "LAK": 2643, "HSE06": 2801}, "principal_values_MHz": {"r²SCAN": [2528, 2531, 2744], "LAK": [2562, 2565, 2801], "HSE06": [2721, 2724, 2957]}}, {"nucleus": "¹¹⁵In of atom 1", "neighbours": "O at 2.08, 2.10, 2.14 and 2.24 Å; nearest metal In at 3.26 Å", "from_the_defect_Å": 2.17, "in_the_perfect_film": "O at 2.10, 2.11, 2.15, 2.21 and 2.24 Å; nearest metal Zn at 2.93 Å", "moved_from_there_Å": 0.14, "spin_in_s,_p_and_d": {"r²SCAN": "0.035 0.017 0.002", "LAK": "0.034 0.017 0.002", "HSE06": "0.038 0.017 0.003"}, "isotropic_coupling_MHz": {"r²SCAN": 1097, "LAK": 951, "HSE06": 1087}, "principal_values_MHz": {"r²SCAN": [1075, 1079, 1135], "LAK": [927, 933, 992], "HSE06": [1064, 1068, 1130]}}, {"nucleus": "¹⁷O of atom 140", "neighbours_(and_how_many_O_each_metal_has)": "Zn at 1.91 Å (4 O), Zn at 2.07 Å (5 O), In at 2.14 Å (4 O), In at 2.23 Å (5 O)", "from_the_defect_Å": 2.37, "in_the_perfect_film": "Zn at 1.89 Å (4 O), Zn at 1.94 Å (4 O), In at 2.19 Å (6 O), In at 2.21 Å (5 O)", "moved_from_there_Å": 0.35, "spin_in_s,_p_and_d": {"r²SCAN": "0.006 0.041 0.000", "LAK": "0.007 0.048 0.000", "HSE06": "0.007 0.038 0.000"}, "isotropic_coupling_MHz": {"r²SCAN": -57.9, "LAK": -60.3, "HSE06": -61.6}, "principal_values_MHz": {"r²SCAN": [-49.1, -49.9, -74.6], "LAK": [-51.4, -51.6, -78.0], "HSE06": [-52.5, -53.9, -78.3]}}, {"nucleus": "¹⁷O of atom 154", "neighbours_(and_how_many_O_each_metal_has)": "In at 2.03 Å (4 O), In at 2.07 Å (5 O), In at 2.18 Å (6 O)", "from_the_defect_Å": 3.32, "in_the_perfect_film": "In at 2.03 Å (5 O), In at 2.10 Å (6 O), In at 2.18 Å (6 O)", "moved_from_there_Å": 0.09, "spin_in_s,_p_and_d": {"r²SCAN": "0.002 0.046 0.000", "LAK": "0.002 0.047 0.000", "HSE06": "0.002 0.047 0.000"}, "isotropic_coupling_MHz": {"r²SCAN": -17.6, "HSE06": -17.6}, "principal_values_MHz": {"r²SCAN": [-8.2, -8.7, -35.9], "LAK": [-10.2, -10.5, -36.1], "HSE06": [-7.8, -8.4, -36.5]}}, {"nucleus": "⁶⁷Zn of atom 60", "neighbours": "O at 1.88, 1.95, 2.05 and 2.12 Å; nearest metal In at 2.96 Å", "from_the_defect_Å": 2.42, "in_the_perfect_film": "O at 1.94, 1.95, 2.17, 2.17 and 2.18 Å; nearest metal In at 2.99 Å", "moved_from_there_Å": 0.29, "spin_in_s,_p_and_d": {"r²SCAN": "0.006 0.004 0.006", "LAK": "0.005 0.003 0.006", "HSE06": "0.007 0.005 0.005"}, "isotropic_coupling_MHz": {"r²SCAN": 27.3, "LAK": 23.1, "HSE06": 29.1}, "principal_values_MHz": {"r²SCAN": [25.0, 26.2, 30.7], "LAK": [20.7, 21.9, 26.8], "HSE06": [26.8, 27.8, 32.7]}}, {"nucleus": "¹¹⁵In of atom 10", "neighbours": "O at 2.08, 2.13, 2.14, 2.25, 2.27 and 2.36 Å; nearest metal Ga at 2.79 Å", "from_the_defect_Å": 4.49, "in_the_perfect_film": "O at 2.11, 2.12, 2.14, 2.26, 2.27 and 2.32 Å; nearest metal Ga at 2.81 Å", "moved_from_there_Å": 0.05, "spin_in_s,_p_and_d": {"r²SCAN": "0.003 0.000 0.001", "LAK": "0.003 0.000 0.001", "HSE06": "0.003 0.000 0.001"}, "isotropic_coupling_MHz": {"r²SCAN": 91.6, "LAK": 74.9, "HSE06": 84.9}, "principal_values_MHz": {"r²SCAN": [90.7, 91.1, 92.9], "LAK": [73.9, 74.4, 76.5], "HSE06": [84.0, 84.4, 86.3]}}], "ESR_pattern's_standard_deviation_mT": {"whole": {"r²SCAN": 290.3, "LAK": 288.7, "HSE06": 308.8}, "without_the_nucleus_that_adds_most": {"r²SCAN": 113.8, "LAK": 98.5, "HSE06": 112.6}}, "run_times": ["r²SCAN single point with spin, and hyperfine couplings, in VASP (167 atoms): 2,489 s on 16 vCPUs (AMD EPYC).", "LAK single point with spin, and hyperfine couplings, in VASP (167 atoms): 1,307 s on 16 vCPUs (Intel Xeon).", "HSE06 single point with spin, and hyperfine couplings, in VASP (167 atoms): 3,920 s on 32 vCPUs (AMD EPYC)."]}